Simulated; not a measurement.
{"formula": "La3Rh6Sb2", "space_group": "Im-3m", "property": "magnetic ground state among collinear orders", "method": {"name": "r²SCAN", "program": "dft", "known_error": "On metals with no moment on V to Ni or in an f shell in our tests, it told rightly whether a magnet has a net moment or is an antiferromagnet in 4 of 7, gave moments to 7 of 18 that have no magnetic order, and made weak magnets' moments several times too large. Its competing phases and elements may have used any of our builds. Put on one zero, their energies agreed within 0.13 meV per atom in nine of ten, but about one magnetic run in fifty ended in another state."}, "notes": ["The values with spin–orbit coupling rest on a further run, with no atom moved and the spins started along c. All the others leave it out.", "r²SCAN can give a metal moments that are too large, or that the real one lacks, and can choose the wrong order."], "caution": "Some of these results are doubtful; see the notes after them.", "structure": {"cell": {"a": 9.618}, "sites": [["La", "12e", 0.2901, 0, 0], ["Rh", "24h", 0, 0.3501, 0.3501], ["Sb", "8c", 0.25, 0.25, 0.25]], "relaxed_in": "r²SCAN", "starting_structure": "a calculated one from the Alexandria database"}, "values": {"magnetic_order": "ferromagnetic", "kind_of_order_is_decided_in_this_method": false, "net_moment_μB_per_formula_unit": 0.47, "magnetisation_T": 0.025, "spin_polarisation_at_fermi_level_percent": -1, "with_spin_orbit": {"net_spin_moment_μB_per_formula_unit": 0.47}, "without_it_on_the_same_k_points": {"net_spin_moment_μB_per_formula_unit": 0.47}, "list_of_orders": [{"order": "parallel spins", "energy_meV_per_magnetic_atom": 0}, {"order": "no moments", "energy_meV_per_magnetic_atom": 25}]}, "ground_state": {"method": "r²SCAN", "program": "dft", "energy_above_hull_meV_per_atom": 24}, "notes_on_the_results": {"notes": ["By their coarse meshes of k-points, the list's energies can be several meV off.", "The polarisation is averaged over about 0.1 eV, and is negative since it favours the minority spin.", "The magnetic order is undecided, since a rougher run with opposed spins, which are slight within the atomic spheres, ended near or below parallel spins and wasn't followed up. The values are for the lowest of the other states. The moment lies between the atoms.", "No state is clearly lower than this one, of those found from eight collinear starts. The list's distances and energies, per La, are from rougher runs with fewer k-points, on the structure relaxed from parallel spins. With the full k-points, and relaxed only where that promised a gain, the best other state lies 25 meV per La higher. Most of the moment lies outside the spheres of the atoms that count as magnetic, so these energies aren't couplings between those atoms' spins. One rougher run, whose opposed spins are slight within the atomic spheres, ended 1.4 meV per La below parallel spins, and isn't counted among the other states. So parallel spins may lead by less or not at all."]}}